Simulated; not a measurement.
{"formula": "Zr2Co2Sn", "space_group": "Cmmm", "property": "plasma frequency and Fermi velocity", "method": {"name": "r²SCAN", "program": "The DFT code and BoltzTraP2 26.3.1", "known_error": "In our tests on 28 metals, its plasma frequencies missed the measured ones by 13% in the median and were mostly too high, most of all in the magnets Fe and FeSn, at 1.7 and 2.6 times the measured."}, "notes": ["BoltzTraP2 interpolated the bands from 869 irreducible k-points. The sums over the Fermi surface are at 300 K, without spin–orbit coupling, averaged over magnetic domains. The plasma frequency is Drude's, unscreened. All electrons are taken to have one mean free path λ, which isn't calculated. Correlations that make electrons heavier are left out.", "These are the figures of the magnetic order that is given, and can change much with that order.", "The remaining notes are on the crystal's structure and ground state.", "r²SCAN puts the magnetic metals Cr, Fe and Co too low in energy beside many of their compounds, so one that has been made can seem unstable, most of all where that element is among its competing phases.", "A non-collinear magnetic order, of which none was calculated, may be lower.", "r²SCAN can give a metal moments that are too large, or that the real one lacks, and can choose the wrong order."], "caution": "The crystal's structure or ground state is in some doubt; see the notes after the results.", "values": {"plasma_frequency_eV": 3.04, "rms_fermi_velocity_1e5_m_per_s": 3.02, "resistivity_times_mean_free_path_1e-16_ohm_m2": 17.8, "lowest_plasma_frequency_eV": 2.04, "highest_plasma_frequency_eV": 3.85, "resistivity_times_mean_free_path_along_best_axis_1e-16_ohm_m2": 11.3, "resistivity_times_mean_free_path_along_worst_axis_1e-16_ohm_m2": 33.3}, "structure": {"cell": {"a": 4.014, "b": 13.277, "c": 3.32}, "sites": [["Zr", "4i", 0, 0.1394, 0], ["Co", "4j", 0, 0.3011, 0.5], ["Sn", "2c", 0.5, 0, 0.5]], "relaxed_in": "r²SCAN", "starting_structure": "a calculated one from the Alexandria database"}, "ground_state": {"method": "r²SCAN", "program": "dft", "energy_above_hull_meV_per_atom": 48, "magnetic_order": "antiferromagnetic"}, "notes_on_the_results": {"notes": ["The plasma frequency is 3.85 eV along c, 2.97 along a and 2.04 along b, with a root mean square of 3.04. On their own k-mesh, these sums have 0.69 states per eV and atom at the Fermi level.", "The resistivity times λ is 11.3 × 10⁻¹⁶ Ω m² along c, 20.1 along a and 33.3 along b, with a harmonic mean of 17.8.", "The remaining notes are on the crystal's structure and ground state.", "Another structure of this formula, one built by analogy in space group P4/mbm, lies 28 meV per atom below the crystal.", "In its magnetic order, a distortion strains the crystal by up to 0.6% and shifts atoms by up to 0.03 Å, which is averaged out in the structure that is given."]}, "run_times": {"this_property": ["r²SCAN single point with band energies, 6 runs (10 atoms, 480 k-points, spin-polarised): from 23 s (bands at 314 k-points) to 47 s (bands at 320 k-points) on 16 vCPUs (AMD EPYC), summing to 3.2 min.", "BoltzTraP2, band interpolation and Boltzmann transport, 3 runs (10 atoms): from 4 s (12 bands, 121 irreducible k-points) to 7 s (14 bands, 869 irreducible k-points) on 4 vCPUs (AMD EPYC), summing to 15 s.", "Together these used 53 vCPU-minutes."]}}